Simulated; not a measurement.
{"title": "HBr breaking the Si–Ge dimer bond of (*GeH)(*Si)₂Si(OH), on Si₀.₅Ge₀.₅(100), with OH on each dimer's Si and H on its Ge, on alternate sides of the row, at site 6", "sort": "cleavage of a dimer bond", "process": "chemical etching, by neutral molecules or atoms in a vacuum, with no ions, light or solvent", "equation": "(*GeH)(*Si)₂Si(OH) + HBr(g) → (*Si)₂SiBr(OH) + *GeH₂", "notation": "A star marks an atom that is bound to the rest of the solid, a dot a dangling bond, and (g) one molecule or atom in the gas.", "surface": "Si₀.₅Ge₀.₅(100), with OH on each dimer's Si and H on its Ge, on alternate sides of the row.", "molecules": ["HBr, hydrogen bromide"], "series": [{"series": "A molecule breaks one of a surface atom's bonds (the proton's relay: none; the surface: Si₀.₅Ge₀.₅(100), with OH on each dimer's Si and H on its Ge, on alternate sides of the row; the site: 6; the bond: to *GeH (a dimer bond); the atom's end groups: (OH); the atom's bonds to the solid: 3)", "what_changes": "the etchant", "here": "HBr"}, {"series": "A molecule breaks one of a surface atom's bonds (the etchant: HBr; the proton's relay: none; the surface: Si₀.₅Ge₀.₅(100), with OH on each dimer's Si and H on its Ge, on alternate sides of the row; the site: 6; the atom's end groups: (OH); the atom's bonds to the solid: 3; the kind of bond: one to the solid)", "what_changes": "the bond", "here": "to *GeH (a dimer bond)"}, {"series": "A molecule breaks one of a surface atom's bonds (the etchant: HBr; the proton's relay: none; the atom's end groups: (OH); the atom's bonds to the solid: 3; the kind of bond: one to the solid)", "what_changes": "the surface and its site, and where an atom has unlike bonds the one that breaks", "here": "Si₀.₅Ge₀.₅(100), with OH on each dimer's Si and H on its Ge, on alternate sides of the row; site 6; (*GeH)(*Si)₂Si(OH); bond to *GeH (a dimer bond)"}], "method": {"slab": "The slab was cut from the bulk crystal, with 7 atomic layers and an H-capped back. The lowest 2 layers and their H are held. The best arrangements from annealing with the learned potential PET-MAD-S were at most 0.01 eV lower in DFT. For this record DFT relaxed all but the 32 held atoms of the slab's 84 (Ge₂₈Si₂₈H₂₄O₄), in a periodic cell of 11.07 by 11.07 Å at 90° (1.22 nm²) that is 25 Å high.", "dft": "Plane-wave PAW DFT, with a cutoff of 540 eV (around which the plane waves fade out), a 2×2 mesh of k-points shifted from Γ by 0.5 and 0.5 of a step, Gaussian smearing of 0.01 eV and a dipole correction. Each gas is one molecule in a box, at the same cutoff. Structures were converged on r²SCAN+rVV10's own forces, to 0.03 eV/Å unless a doubt says otherwise, by our optimiser, in which a learned potential only chooses the next point. Each energy is then a single point with a search for lower electronic states, magnetic ones included. The values in HSE06-D3(BJ), rev-vdW-DF2, RPBE and ωB97M-V are such single points on r²SCAN+rVV10's structures, and not those methods' own minima or saddles. RPBE has no dispersion term, so can put a state that dispersion binds, as it does a large adsorbed molecule, far too high.", "search": "Paths were searched with the potential PET-MAD (PET-MAD-S 1.6, learned from r²SCAN without spin), with D3(BJ) added. From 1 choice of reacting atoms it relaxed 240 poses with the bonds half made, tried to climb from 46 of them to saddles, and drove the bonds from 78 other starts, and found 0 paths. A path, or another reaction altogether, may exist. Beside those counts, a second search from 40 new starts, with another learned potential, offered DFT no further path.", "zero_point_terms": "They are harmonic, from the vibrations of 11 atoms at and around the reacting bonds, with all the others held."}, "known_errors": ["Where 17 saddles from the same search were set against experiments, mostly for small molecules on silicon and metals, r²SCAN+rVV10's energy from the gas was off by 0.38 eV on average (70% of their mean size), and too low in 16. Against seven measured activation energies of eliminations from silanes, halodisilanes and germanes in the gas, r²SCAN+rVV10 with zero-point terms was off by 0.18 eV on average (8%), and missed our mark on the changes between like reactions (0.28 eV off, or about 100% of their mean size). On those molecules ωB97M-V (7%) and CCSD(T) (5%) met our marks. The highest step of one atom's removal didn't predict the measured activation energies of eight whole etches of Si and SiO₂, and missed our mark. Three of those, all by halogens or their atoms, had a stage for which no path to a stable product was found, and the other five were off by 0.8 eV on average (about 80%).", "In a random 44 steps with a whole barrier, a harder search from another seed moved that by a mean 0.04 eV (3%), and lowered no highest saddle by over 0.05 eV, but in two it found only a barrier 0.3 or 0.5 eV (5 or 48%) higher. Of eight with a partial or stray path, it lowered one by 1.05 eV (75% of those barriers' mean). Of 11 with no barrier, it gave a saddle in one. ", "Energies are electronic ones, extrapolated to no smearing, with no zero-point, thermal or entropy terms and no spin–orbit coupling. They hold for this slab and coverage, and the slab's size wasn't varied for this case."], "doubts": ["The alloy is one random arrangement, with each layer half Ge and every dimer Si–Ge, whereas Ge gathers at a real face."], "reacting_bonds": {"mechanism_searched": "The reacting Si atom gains Br, and the Ge atom from which it parts gains H.", "where_the_product's_search_began": "directly", "bonds_to_form": ["Si55–Br85", "Ge54–H86"], "bonds_to_break": ["Br85–H86", "Si55–Ge54"]}, "outcome": "No path for this step was found, so the barrier is unknown. The search ended thus: “The search with the potential found no path.” The product is the lowest that a separate search with the potential found, relaxed by DFT.", "values": [{"quantity": "barrier", "definition": "No path was found.", "eV": null}, {"quantity": "reaction energy", "definition": "The energy of the surface after the step less that of the reactants apart. It's negative where the step releases energy.", "eV": {"r²SCAN+rVV10": -1.11, "HSE06-D3(BJ)": -1.12, "rev-vdW-DF2": -0.97, "RPBE": -0.31, "ωB97M-V": -1.21}, "agreement": "The slab's 4 methods with dispersion agree on the sign, and span 0.24 eV, or 22% of r²SCAN+rVV10's value. RPBE, without dispersion, has the same sign as r²SCAN+rVV10.", "zero_point_term_to_add_eV": {"r²SCAN+rVV10": 0.07}}], "states": {"about": "All of these are r²SCAN+rVV10's, unless a key names another method. An atom's number is its place in the cell, and a bonded neighbour is any atom within about 1.3 times the sum of the covalent radii, which at a saddle can be a mere contact. Energies count from the surface before the step, with any arriving gas far away. Stiff vibrations are the harmonic ones above 1300 cm⁻¹, of the atoms around the reacting bonds alone. Bader's charges are left out where their basins were doubtful, and on a slab with covalent bonds between like atoms, where their signs can mislead. Löwdin's are on another scale, and are too positive by the electrons that their orbitals miss, as their mean shows. A slab's gap and edges are those of the whole thin slab at its k-points, surface states and underside included, so they aren't the material's own. Those points omit Γ, so they can overstate even the slab's gap, and serve only to compare states. Where a molecule has no bound empty level, its LUMO is a state of its box. The dipole is the whole cell's, and is positive where its positive end is on top.", "in_order": [{"state": "the surface before the step", "is": "a minimum", "lengths_Å": {"Si55–Ge54": 2.47}, "stiff_vibrations_per_cm": [2043, 3830], "bonded_neighbours_Å": {"Ge54": "H81 1.54, Si43 2.40, Si55 2.47, Ge46 2.44", "Si55": "O82 1.66, Si47 2.35, Si48 2.37, Ge54 2.47"}, "loewdin_charges_e": {"Ge54": 0.0, "Si55": 0.65, "mean of all atoms": 0.04}, "gap_eV": {"r²SCAN+rVV10": 1.48, "HSE06-D3(BJ)": 1.89}, "band_edges_from_the_vacuum_eV": {"r²SCAN+rVV10": {"highest_filled": -4.72, "lowest_empty": -3.24}, "HSE06-D3(BJ)": {"highest_filled": -4.98, "lowest_empty": -3.09}}, "dipole_e_Å": 0.23}, {"state": "the arriving gas", "is": "a molecule of HBr", "lengths_Å": {"Br85–H86": 1.42}, "stiff_vibrations_per_cm": [2637], "bonded_neighbours_Å": {"Br85": "H86 1.42", "H86": "Br85 1.42"}, "loewdin_charges_e": {"Br85": -0.14, "H86": 0.22, "mean of all atoms": 0.04}, "homo_lumo_gap_eV": {"r²SCAN+rVV10": 6.8, "HSE06-D3(BJ)": 7.31}}, {"state": "the surface after the step", "is": "a minimum", "energy_eV": -1.11, "lengths_Å": {"Si55–Br85": 2.26, "Ge54–H86": 1.52, "Br85–H86": 2.84, "Si55–Ge54": 4.51}, "stiff_vibrations_per_cm": [2013, 2132, 3800], "bonded_neighbours_Å": {"Ge54": "H86 1.52, H81 1.55, Si43 2.39, Ge46 2.43", "Si55": "O82 1.65, Br85 2.26, Si47 2.34, Si48 2.36", "Br85": "Si55 2.26", "H86": "Ge54 1.52"}, "loewdin_charges_e": {"Ge54": 0.15, "Si55": 0.8, "Br85": -0.22, "H86": -0.02, "mean of all atoms": 0.04}, "gap_eV": {"r²SCAN+rVV10": 1.57, "HSE06-D3(BJ)": 1.98}, "band_edges_from_the_vacuum_eV": {"r²SCAN+rVV10": {"highest_filled": -4.84, "lowest_empty": -3.27}, "HSE06-D3(BJ)": {"highest_filled": -5.1, "lowest_empty": -3.11}}, "dipole_e_Å": 0.14}]}, "structures": {"about": "Positions in Å of the reacting groups and the atoms that hold them, with the vacuum along +z. The minima and saddles are r²SCAN+rVV10's. The slab is periodic in its plane, so two bonded atoms may be printed a cell apart.", "the surface before the step": "Si43 4.08 9.76 13.84; Ge46 1.29 6.98 13.93; Si47 -1.30 9.61 13.92; Si48 1.45 12.36 13.81; Ge54 2.25 8.89 15.12; Si55 0.49 10.61 15.08; H81 2.65 8.54 16.57; O82 0.01 11.05 16.60", "the surface after the step": "Si43 4.14 9.74 13.85; Ge46 1.30 6.92 13.95; Si47 -1.36 9.63 13.91; Si48 1.44 12.41 13.83; Ge54 3.09 8.04 15.15; Si55 -0.12 11.20 15.13; H81 4.18 6.93 15.13; O82 -1.26 12.23 15.74; Br85 0.91 10.34 16.94; H86 2.87 8.31 16.64"}, "run_times": ["search for the step's paths with the learned potential PET-MAD and D3(BJ), 2 runs (86 atoms): 2,814 to 5,237 s each on 16 vCPUs (Intel Xeon).", "starts for a second search with the learned potential PET-MAD and D3(BJ), 2 runs (86 atoms): 204 to 279 s each on 8 vCPUs (AMD EPYC, Intel Xeon).", "searches for saddles and their ends with a learned potential, and not DFT, 2 runs (86 atoms): 127 to 138 s each on one shared H100.", "search for the lowest product with the learned potential PET-MAD and D3(BJ) (86 atoms): 355 s on 16 vCPUs (AMD EPYC).", "r²SCAN+rVV10 relaxation, with the learned potential PET-MAD choosing the steps, 2 runs (84 to 86 atoms): 57 to 259 s each on 16 vCPUs (AMD EPYC, Intel Xeon).", "r²SCAN+rVV10 single point, with a search for lower electronic states, 2 runs (84 to 86 atoms): 96 to 227 s each on 16 vCPUs (AMD EPYC, Intel Xeon).", "r²SCAN+rVV10 relaxation of a molecule in the DFT code, with the learned potential PET-MAD choosing the steps (2 atoms): 13 s on 8 vCPUs (AMD EPYC).", "r²SCAN+rVV10 single point of a molecule in the DFT code, with a search for lower electronic states (2 atoms): 16 s on 8 vCPUs (AMD EPYC).", "rev-vdW-DF2 single point of a molecule in the DFT code, with a search for lower electronic states (2 atoms): 11 s on 8 vCPUs (AMD EPYC).", "RPBE single point of a molecule in the DFT code, with a search for lower electronic states (2 atoms): 6 s on 8 vCPUs (AMD EPYC).", "HSE06-D3(BJ) single point of a molecule in the DFT code, with a search for lower electronic states (2 atoms): 13 s on 8 vCPUs (AMD EPYC).", "ωB97M-V single point of a molecule in the DFT code, with a search for lower electronic states (2 atoms): 33 s on 8 vCPUs (AMD EPYC).", "rev-vdW-DF2 single point, with a search for lower electronic states, 2 runs (84 to 86 atoms): 58 to 63 s each on 16 vCPUs (AMD EPYC).", "RPBE single point, with a search for lower electronic states, 2 runs (84 to 86 atoms): 55 to 96 s each on 16 vCPUs (AMD EPYC, Intel Xeon).", "HSE06-D3(BJ) single point, with a search for lower electronic states, 2 runs (84 to 86 atoms): 21 s each on one H100.", "ωB97M-V single point, with a search for lower electronic states, 2 runs (84 to 86 atoms): 43 to 44 s each on one H100.", "r²SCAN+rVV10 force constants by finite differences in the DFT code, 2 runs (84 to 86 atoms): 561 to 821 s each on 16 vCPUs (AMD EPYC).", "r²SCAN+rVV10 force constants by finite differences in the DFT code (2 atoms): 20 s on 8 vCPUs (AMD EPYC)."]}